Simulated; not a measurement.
{"formula": "SrLaAuSe2S", "space_group": "Cmcm", "property": "large polarons", "method": {"name": "r²SCAN+rVV10, by Fröhlich's model and Feynman's solution of it, from the band masses, the Born charges and the vibrations at Γ, with the response to a field in r²SCAN", "program": "dft", "known_error": "In our tests on six simple semiconductors and halides, the electrons' coupling lay within 20% of the value that follows from measurements in five (listed by Devreese, arXiv:cond-mat/0004497) and was half of it in CuCl (whose measured phonon we took from memory), and holes, edges of d or f bands and compounds of Pb, Bi or Po weren't tested."}, "notes": ["Spin–orbit coupling is left out. Where an edge is made of the levels of Au or Se, other than s levels, it can change that carrier's mass severalfold, and the other values change with the mass.", "Masses are in electron masses, at the polar phonons' energy from each band edge, and α is the Fröhlich coupling. The model leaves out short-range forces, which can trap a carrier whatever its α.", "The remaining notes are on the crystal's structure and ground state.", "The gap in r²SCAN+rVV10 is typically 20 to 30% too narrow, by our tests."], "caution": "Some of these results are doubtful; see the notes after them.", "values": {"electron_frohlich_coupling": null, "electron_polaron_binding_meV": null, "electron_polaron_mass_m_e": null, "hole_frohlich_coupling": null, "hole_polaron_binding_meV": null, "hole_polaron_mass_m_e": null, "mean_longitudinal_polar_phonon_meV": null}, "structure": {"cell": {"a": 4.209, "b": 13.619, "c": 10.739}, "sites": [["Sr", "4c", 0, 0.2572, 0.25], ["La", "4a", 0, 0, 0], ["Au", "4c", 0, 0.5266, 0.25], ["Se", "8f", 0, 0.3492, 0.5653], ["S", "4c", 0, 0.9156, 0.25]], "relaxed_in": "r²SCAN+rVV10", "starting_structure": "a calculated one from the Open Quantum Materials Database"}, "ground_state": {"method": "r²SCAN+rVV10", "program": "dft", "energy_above_hull_meV_per_atom": 78, "magnetic_order": "none"}, "notes_on_the_results": {"notes": ["A polar vibration is so soft that the coupling depends on small errors in the forces. The lowest polar one lies at 10 cm⁻¹, and its kinetic energy is 66% Au and 20% Se. Adding (2.5 meV)² to the square of each vibration's energy changes the coupling by more than our limit of 8%.", "ε∞ is 7.17 and ε₀ is too large to be sure of, and 1/ε∞ − 1/ε₀, as a mean over directions, is 0.0974. The longitudinal polar modes that screen most lie between 2 and 31 meV. One mean stands for them only roughly. Of all this, only ε∞ counts as a value.", "Electrons, at Γ: the conductivity mass is 0.25, and α uses ⟨√m⟩² = 0.25. Summed over the polar modes, α is 1.80, and with a mean phonon of 13 meV the length √(ħ/2mω) is 33.6 Å. The polaron is bound by 24.9 meV, and its mass is 0.35. None of these numbers for the electrons counts as a value, since they rest on that soft vibration.", "Holes, at Γ: the conductivity mass is 0.49, and α uses ⟨√m⟩² = 0.61. Summed over the polar modes, α is 2.63, and with a mean phonon of 14 meV the length √(ħ/2mω) is 20.9 Å. The polaron is bound by 39.1 meV, and its mass is 1.2. With the band's anisotropy, the coupling is taken to add to the polaron's mass as α = 3.97 would in a round band. By direction and band, the masses run from about 0.20 to 1.5 or more, so one mass stands for them only roughly. None of these numbers for the holes counts as a value, since they rest on that soft vibration.", "The lowest vibration at Γ, at 10 cm⁻¹, is too near zero to tell whether the crystal would distort."]}, "run_times": {"this_property": ["r²SCAN+rVV10 finite-difference Γ-point phonons with their ground state (12 atoms, 81 k-points): 1.9 min on 16 vCPUs (Intel Xeon).", "r²SCAN DFPT permittivity and Born charges with their ground state (12 atoms, 81 k-points, further k-points of its own for the field's response): 72 s on 16 vCPUs (AMD EPYC).", "r²SCAN+rVV10 single point with band energies (12 atoms, 48 k-points, bands at 56 k-points): 10 s on 16 vCPUs (AMD EPYC).", "Together these used 53 vCPU-minutes."]}}